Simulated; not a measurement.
{"formula": "BaYbAsBr", "space_group": "R3m", "property": "band gap", "method": {"name": "HSE06, without phonons or spin–orbit coupling", "program": "dft", "known_error": "In our tests on two compounds of divalent ytterbium, HSE06's gap without spin–orbit coupling was 0.3 and 0.85 eV narrower than the measured one."}, "notes": ["HSE06 with spin–orbit coupling isn't set up here for magnets.", "Spin–orbit coupling, which is left out, may change this gap.", "Coordinates of k are in the reciprocal axes of the conventional cell.", "The remaining notes are on the crystal's structure and ground state.", "r²SCAN binds trivalent Yb too weakly, by about 0.6 eV for each Yb atom beyond its usual error, and divalent YbCl₂ by 0.4, in our tests against measurement."], "caution": "Some of these results are doubtful; see the notes after them.", "values": {"band_gap_eV": 1.08, "gap_type": "indirect", "valence_top_at": "Γ", "conduction_bottom_at": "zone-boundary point k = (0, 0.5, 1)", "least_direct_gap_eV": 1.19, "least_direct_gap_at": "zone-boundary point k = (0, 0.5, 1)", "band_gap_with_spin_orbit_eV": null}, "structure": {"cell": {"a": 4.442, "c": 22.087}, "sites": [["Ba", "3a", 0, 0, 0], ["Yb", "3a", 0, 0, 0.4795], ["As", "3a", 0, 0, 0.7519], ["Br", "3a", 0, 0, 0.2312]], "relaxed_in": "r²SCAN+rVV10", "starting_structure": "a calculated one from the Open Quantum Materials Database"}, "ground_state": {"method": "r²SCAN+rVV10", "program": "dft", "energy_above_hull_meV_per_atom": 90, "band_gap_eV": 0.0, "band_gap_with_spin_orbit_eV": 0.0, "magnetic_order": "ferromagnetic", "kind_of_order_is_decided_in_this_method": false}, "notes_on_the_results": {"notes": ["HSE06 loses the moments that r²SCAN+rVV10 has, so its result is for a state without any.", "The structure was relaxed as a metal's, since r²SCAN+rVV10 leaves it no gap.", "The remaining notes are on the crystal's structure and ground state.", "The magnetic order is undecided, since no order with opposed spins was tried. DFT often gives a metal weak moments that the real one lacks, so this one's may not be real.", "r²SCAN puts ytterbium's filled 4f states too high, which often closes a gap, and then makes its magnetic order unreliable. In that functional the crystal's electrons nearly fill whole bands, so the real one may well be a semiconductor.", "Spin–orbit coupling takes the ground state's density of states at the Fermi level from 0.71 to 0.09 per eV per atom. So large a change may come from a sharp peak, and is then unreliable.", "Its moment on Yb probably comes from its 4f states lying too high, since divalent Yb has none."]}, "run_times": {"this_property": ["HSE06 single point with band energies, 2 runs (4 atoms, 108 k-points, spin-polarised): 2.1 min (bands at 4 k-points) and 2.1 min (bands at 5 k-points) on 16 vCPUs (Intel Xeon)."]}}